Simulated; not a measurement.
{"formula": "BiNbO4", "space_group": "Pnna", "property": "relaxed structure and ground state", "method": {"name": "B3LYP", "program": "dft", "in_general": "The crystal is relaxed with density functional theory in a plane-wave PAW code, using B3LYP, a hybrid functional that was fitted to molecules, with a fifth of exact exchange, with spin. DFT starts from a learned potential's guess (PET-MAD or PET-OMat) where that lies near the starting structure, and from the starting structure too where the guess goes far. A few collinear magnetic orders are tried wherever a moment survives, and the relaxation keeps the starting symmetry unless such an order lowers it. All this is at 0 K, for perfectly ordered crystals, without zero-point energy, spin–orbit coupling, a Hubbard U or long-range dispersion forces. Here r²SCAN relaxes each crystal first and searches its magnetic orders. B3LYP then relaxes it again on a coarser k-mesh, and its energy is corrected to the usual mesh by the change that r²SCAN shows between the two. In HSE06, where we tested it, that leaves an error of about 2 meV per atom in an insulator, and up to 20 in a metal. Where both functionals give a crystal no moments and a gap of over 0.15 eV, and r²SCAN shows that the coarser mesh displaces its structure, that is corrected in the same way.", "caveats": ["Spin–orbit coupling, which is left out, may narrow this gap. In our tests on 266 insulators with bismuth, pooled over methods from PBE and r²SCAN to hybrids and G₀W₀, it took 0.45 eV off the gap in the median, and up to 1.7."]}, "structure": {"cell": {"a": 5.796, "b": 11.854, "c": 5.084}, "sites": [["Bi", "4c", 0.25, 0, 0.2078], ["Nb", "4d", 0.6489, 0.25, 0.25], ["O", "8e", 0.0824, 0.0982, 0.9092], ["O", "8e", 0.1495, 0.6974, 0.0021]], "relaxed_in": "B3LYP", "starting_structure": "a measured one from the Crystallography Open Database", "before_relaxation": {"space_group": "Pnna", "cell": {"a": 5.683, "b": 11.717, "c": 4.985}, "sites": [["Bi", "4c", 0.25, 0, 0.2186], ["Nb", "4d", 0.6502, 0.25, 0.25], ["O", "8e", 0.083, 0.097, 0.907], ["O", "8e", 0.145, 0.686, 0.005]]}}, "values": {"volume_Å3_per_atom": 14.55, "density_g_per_cm3": 6.96, "formation_energy_eV_per_atom": -2.289, "band_gap_eV": 4.8, "least_direct_gap_eV": 4.87, "magnetic_order": "none"}, "measured": ["Measured at an unlisted temperature: a = 5.683 Å, b = 11.717 Å and c = 4.985 Å (Lee et al., Journal of Solid State Chemistry 174, 310, 2003; COD 1532718). The relaxed volume is 5.2% larger. In the measured cell, the relaxed fractional coordinates put every atom within 0.14 Å of its measured place."], "notes_on_the_results": {"notes": ["Relaxed BiNbO₄: space group Pnna, 24 atoms in the primitive cell, 14.55 Å³ per atom, 6.96 g/cm³", "Neighbours: Bi has 6 O (2 at 2.15, 2 at 2.33 and 2 at 2.83 Å). Nb has 6 O (2 at 1.84, 2 at 2.01 and 2 at 2.23 Å) [NbO₆ octahedron, uneven bonds, angles 78 to 101°]. O1 has 1 Nb at 2.01 Å and 2 Bi at 2.15 and 2.33 Å. O2 has 2 Nb at 1.84 and 2.23 Å (142° apart) and 1 Bi at 2.83 Å. The shortest Bi–Bi distance is 3.59 Å, Bi–Nb 3.76 Å and Nb–Nb 3.85 Å.", "Formation energy: −2.289 eV per atom, from rhombohedral Bi (space group R-3m), bcc Nb (space group Im-3m) and O₂ molecules.", "Magnetism: no moments.", "r²SCAN had relaxed the crystal to 14.00 Å³ per atom.", "Band gap (B3LYP): 4.80 eV, indirect, from Γ to a point near k = (0.48, 0.1, 0.36). The least direct gap is 4.87 eV, at a point near k = (0.11, 0, 0). Spin–orbit coupling, which is left out, may narrow this gap. In our tests on 266 insulators with bismuth, pooled over methods from PBE and r²SCAN to hybrids and G₀W₀, it took 0.45 eV off the gap in the median, and up to 1.7. On this structure r²SCAN's gap is 3.49 eV, and its least direct gap is 3.57 eV. Here k is in the reciprocal axes of the conventional cell."]}, "run_times": {"this_calculation": ["r²SCAN single point, 2 runs (24 atoms): 27 s (8 k-points) and 75 s (24 k-points, spin-polarised) on 4 vCPUs (Intel Xeon).", "r²SCAN single point, 2 runs (24 atoms, 120 k-points): 12 to 13 s each on 16 vCPUs (Intel Xeon).", "r²SCAN relaxation (24 atoms, 24 k-points, 7 steps): 15 s on 16 vCPUs (Intel Xeon).", "B3LYP relaxation (24 atoms, 8 k-points, 8 steps): 2.0 min on 16 vCPUs (Intel Xeon).", "r²SCAN single point with band energies, 2 runs (24 atoms, 24 k-points): 8 s (bands at 29 k-points) and 11 s (bands at 57 k-points) on 16 vCPUs (AMD EPYC).", "r²SCAN single point with band energies (24 atoms, 24 k-points, bands at 17 k-points): 27 s on 4 vCPUs (Intel Xeon).", "B3LYP single point with band energies (24 atoms, 18 k-points, bands at 3 k-points): 45 s on 16 vCPUs (Intel Xeon).", "Together these used 69 vCPU-minutes."]}}